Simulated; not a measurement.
{"fragment": "Ta(NH)I3", "formula": "TaHNI3", "face": "ε-TaN(10-11)", "about": "Part of a network of reactions for the thermal atomic layer deposition of TaN on itself. The slab was cut from the crystal at rev-vdW-DF2's lattice (a = 5.210, c = 2.913 Å), and is 9.2 Å thick, with its lowest 58% of atoms held and N outermost. In rev-vdW-DF2 it had the lowest surface energy of 12 endings with the film's own formula, of 4 low-index faces that aren't polar, each in its smallest cell. In rev-vdW-DF2's tests of this slab with Cl, CO and an adatom, a finer k-mesh than the energies' moved an energy of adsorption by up to 0.02 eV (0.7%), a wider cell (where the site was the same) by 0.006 eV (0.3%), and more held layers by 0.03 eV (1.1%), where the percentages are of those energies' mean size. Vibrations are taken on a rigid slab, so by the reduced mass the stretch of a bond to one of its N, other than H's, can be a quarter or more too low. The film is taken to be this form of the crystal, though it may grow in another, or be amorphous.", "method": "Plane-wave PAW DFT. rev-vdW-DF2 made the structures and vibrations, from starts that learned potentials proposed, and r²SCAN+rVV10, optB88-vdW and RPBE are single points on those structures. optB88-vdW is close kin to rev-vdW-DF2, so their agreement shows little, and RPBE has no dispersion, so it binds large fragments too weakly. A star marks what is adsorbed. Each fragment is alone in its cell on a clean face, where a film that grows is crowded and rough. Energies are electronic, with no zero-point energy unless they say so. The slab is Ta48N48, with its lowest 56 atoms held, in a cell of 1.12 nm² by 27.5 Å, with a dipole correction. Its k-mesh is 2×2 shifted for structures and 3×3 shifted for energies, which are extrapolated from a Gaussian smearing of 0.2 eV. Each energy had a search for lower electronic states. rev-vdW-DF2's also tested for a magnet, and the other methods have spin only where it found one. Free molecules and solids were relaxed in rev-vdW-DF2 too, in cells and meshes of their own, and each method has one cutoff for them and the slab. Atoms count as bonded within 1.22 times the sum of their covalent radii plus 0.1 Å, and hollows of different stacking aren't told apart. Wavenumbers are with the slab held still, so by the reduced mass the stretch of a bond to one of its atoms is too low, by up to about half where that atom is much the lighter.", "search": "The learned potential PET-MAD relaxed 112 starts, which were made by docking it at random sites. It then tried 96 changes to the lowest. Another learned potential relaxed 144 more starts. DFT relaxed 4 of the proposed structures. Its state came from none of those searches' starts, but from a second search or a saddle's descent.", "known_errors": ["Against 9 binding energies of H, O and small molecules on Ru, Rh and Ir, derived from measurements, the mean absolute error was 0.33 eV (29% of the mean size) in rev-vdW-DF2, 0.49 (43%) in r²SCAN+rVV10, 0.33 (29%) in optB88-vdW and 0.29 (25%) in RPBE. In rev-vdW-DF2, all of them were too strong. RPBE's error is mostly that of NH₃ and two alkanes, which it binds too weakly or not at all. In rev-vdW-DF2, 7 differences between them of over 0.2 eV (0.61 on average) were 25% off, and 100% had the right sign. So rev-vdW-DF2 missed our pass mark (0.2 eV and 25%, with differences under 50% off and 85% right in sign). Trends between faces are barely tested. No measured case had a halogen, a precursor or a large ligand, or was on Mo or a compound.", "In all 26 whole reactions that were checked against tabulated enthalpies (of metal halides, carbonyls and RuO₄), all four methods put the way from the gaseous precursor to the film too far uphill, by a mean 1.6 to 1.9 eV a molecule (47% to 57% of the mean size). Their spread doesn't show this error, and how it's shared among the steps is unknown.", "A random 75 early fragments were searched again, about three times as hard and from another seed. In rev-vdW-DF2 that found a state over 0.1 eV lower (3% of a mean formation energy) in 6 of them, by at most 0.8 eV. The larger ones among them had had about 50 to 65 starts on PET-MAD, where later ones have 112."], "first_starts_that_became_something_else_on_PET-MAD": {"Ta(NH)I2* + I*": 61, "Ta(NH)I* + 2 I*": 14, "TaI2* + NH* + I*": 1, "TaNI2* + H* + I*": 1}, "formation_energy_eV": {"reaction": "Ta(solid) + 3 HI(g) + NH3(g) → Ta(NH)I3* + 2.5 H2(g)", "rev-vdW-DF2": -6.63, "r²SCAN+rVV10": -7.09, "optB88-vdW": -7.01, "RPBE": -4.99, "range": "2.10 eV, 33% of their mean size (0.46 eV without RPBE)", "signs": "agree"}, "in_rev-vdW-DF2": {"bonded": "Ta to 1 N and 2 Ta; I to 2 Ta; N to 1 Ta", "bonds_to_the_slab_Å": {"Ta1–N(s)": [2.0], "Ta1–Ta(s)": [2.77, 3.16], "I2–Ta(s)": [2.83, 3.15], "N5–Ta(s)": [2.07]}, "own_bonds_Å": {"Ta1–I2": 3.41, "Ta1–I3": 2.69, "Ta1–I4": 2.71, "Ta1–N5": 1.93, "N5–H6": 1.02}, "bader_charge_e": -0.52, "bader_charges_e": {"Ta1": 1.82, "I2": -0.49, "I3": -0.45, "I4": -0.47, "N5": -1.32, "H6": 0.39}, "work_function_eV": {"clean": 4.28, "with_it": 4.69}, "d_band_centre_of_the_bonded_atoms_when_clean_eV": 0.84, "largest_move_of_a_slab_atom_Å": 0.13, "wavenumbers_cm-1": "17 23 32 39 48 55 63 86 122 132 180 193 219 461 585 704 750 3375", "structure_Å": "Ta1 0.00 0.00 1.82; I2 3.29 0.88 1.66; I3 -0.16 1.97 3.63; I4 1.17 -2.22 2.83; N5 -1.87 -0.35 1.51; H6 -2.71 -0.33 2.09; Ta(s) 1.68 -0.10 -0.86; Ta(s) -1.52 -0.05 -0.50; N(s) 0.21 1.01 0.10; Ta(s) 3.91 2.57 -0.52"}, "doubts": ["Some of these results are doubtful; see the notes after them."], "notes_on_the_results": {"doubts": ["It has a pose 1.19 eV lower in rev-vdW-DF2 that counts as broken, though its Ta–I distance is only 3.69 Å, so its energy depends on where a bond is taken to end.", "In DFT 3 of its 4 starts didn't stay whole, and the lowest of those became Ta(NH)I2* + I*, so this minimum may be a high and short-lived one, whose energy is no guide to how strongly the face binds it."]}, "run_times": ["a search for a fragment's poses with the learned potential PET-MAD (102 atoms): 964 s on 16 vCPUs (Intel Xeon).", "relaxations with a learned potential, and not DFT (102 atoms): 27 s on one shared H100.", "rev-vdW-DF2 relaxation of a slab, 5 runs (96 to 102 atoms): 72 to 576 s each on 16 vCPUs (AMD EPYC, Intel Xeon).", "rev-vdW-DF2 single point on a slab, with a search for lower electronic states, 3 runs (96 to 102 atoms): 88 to 1,201 s each on 16 vCPUs (AMD EPYC, Intel Xeon).", "r²SCAN+rVV10 single point on a slab, with a search for lower electronic states, 2 runs (96 to 102 atoms): 280 to 399 s each on 16 vCPUs (AMD EPYC).", "optB88-vdW single point on a slab, with a search for lower electronic states, 2 runs (96 to 102 atoms): 127 to 299 s each on 16 vCPUs (Intel Xeon).", "RPBE single point on a slab, with a search for lower electronic states, 2 runs (96 to 102 atoms): 103 to 164 s each on 16 vCPUs (Intel Xeon).", "rev-vdW-DF2 force constants of an adsorbate by finite differences in the DFT code (102 atoms): 865 s on 16 vCPUs (AMD EPYC)."]}